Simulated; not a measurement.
{"formula": "Ag2Ta2O7", "space_group": "Fd-3m", "property": "relaxed structure and formation energy", "method": {"name": "r²SCAN", "program": "dft", "known_error": "On oxides and halides in our tests, it missed measured formation enthalpies by 0.07 eV per atom and volumes by 1% on average. Its competing phases and elements may have used any of our builds. Put on one zero, their energies agreed within 0.13 meV per atom in nine of ten, but about one magnetic run in fifty ended in another state."}, "notes": ["A learned potential took the relaxation's first steps, and DFT finished it. No distortion of lower symmetry was looked for, except any that an order of spins or orbitals brings, so the crystal may be unstable against one.", "The values with spin–orbit coupling rest on a further run, with no atom moved and the spins started along c. All the others leave it out.", "The hull is built from a list of measured and predicted phases of these elements, in the same method. Most of those were relaxed by a learned potential and then loosely by DFT, which in a few left the potential's cell as it was.", "In our tests the cohesive energies of 22 transition metals missed by 0.4 eV per atom on average, and a compound carries its elements' errors in proportion.", "The states at the Fermi level are averaged over about 0.1 eV.", "A label such as O1 counts that element's sites, in the structure's order.", "The formation energy is relative to fcc Ag, bcc Ta and O₂ molecules.", "Our list of phases has no other structure of this formula, so none was compared.", "Without a U, r²SCAN can turn an insulating oxide or halide with moments into a metal.", "r²SCAN can give a metal moments that are too large, or that the real one lacks, and can choose the wrong order."], "caution": "Some of these results are doubtful; see the notes after them.", "structure": {"origin_choice": 2, "cell": {"a": 10.397}, "sites": [["Ag", "16c", 0, 0, 0], ["Ta", "16d", 0.5, 0.5, 0.5], ["O", "8a", 0.125, 0.125, 0.125], ["O", "48f", 0.4327, 0.125, 0.125]], "relaxed_in": "r²SCAN", "before_relaxation": {"source": "a calculated one from the Alexandria database", "space_group": "Fd-3m", "origin_choice": 2, "cell": {"a": 10.517}, "sites": [["Ag", "16c", 0, 0, 0], ["Ta", "16d", 0.5, 0.5, 0.5], ["O", "8a", 0.125, 0.125, 0.125], ["O", "48f", 0.4341, 0.125, 0.125]]}}, "values": {"formation_energy_eV_per_atom": -1.966, "energy_above_hull_meV_per_atom": 72, "cohesive_energy_eV_per_atom": 5.74, "band_gap_eV": 0.0, "states_at_fermi_level_per_eV_per_atom": 0.31, "unenhanced_sommerfeld_coefficient_mJ_per_K2_per_mol_of_atoms": 0.74, "density_g_per_cm3": 8.15, "volume_Å3_per_atom": 12.77, "magnetic_order": "ferromagnetic", "kind_of_order_is_decided_in_this_method": false, "net_moment_μB_per_formula_unit": 1.98, "formation_energy_with_spin_orbit_eV_per_atom": -1.964, "band_gap_with_spin_orbit_eV": 0.0, "dimensions_of_bonding": 3, "is_polar": false, "nearest_neighbours_Å": {"Ta–O": 1.97, "Ag–O": 2.25}, "neighbours": {"Ag": "8 O (2 at 2.25 and 6 at 2.64 Å, the nearest two 180° apart)", "Ta": "6 O at 1.97 Å [TaO₆ octahedron]", "O1": "4 Ag at 2.25 Å", "O2": "2 Ta at 1.97 Å (138° apart) and 2 Ag at 2.64 Å"}, "shortest_distances_of_other_pairs_Å": {"Ag–Ag": 3.68, "Ag–Ta": 3.68, "Ta–Ta": 3.68}, "lowest_mixture_of_other_formulas": [{"formula": "Ag2Ta4O11", "space_group": "R-3c", "share_of_atoms": 0.773, "formation_energy_eV_per_atom": -2.598, "structure_is_from": "the Materials Project"}, {"formula": "AgO", "space_group": "P2_1/c", "share_of_atoms": 0.182, "formation_energy_eV_per_atom": -0.156, "structure_is_from": "the Materials Project"}, {"formula": "O2", "space_group": "C2/m", "share_of_atoms": 0.045, "formation_energy_eV_per_atom": -0.028, "structure_is_from": "the Materials Project"}], "energy_above_that_mixture_meV_per_atom": 72}, "notes_on_the_results": {"notes": ["Through its 8 O, Ag shares edges with 6 Ag and 6 Ta. Through its 6 O, Ta shares edges with 6 Ag, and corners with 6 Ta (Ta–O–Ta 138°).", "The magnetic order is undecided, since the lowest states are too close to rank with confidence."]}, "run_times": {"relaxation_and_ground_state": ["The learned potential PET-MAD, first guess at the structure, which DFT may not use (22 atoms): 13 s on 4 vCPUs (Intel Xeon).", "r²SCAN single point, 12 runs (22 atoms): from 9 s (4×4×4 k-mesh, light settings) to 33 s (4×4×4 k-mesh, spin-polarised, light settings) on 4 vCPUs (Intel Xeon), summing to 4.4 min.", "r²SCAN single point, 9 runs (spin-polarised): from 7 s (44 atoms, 32 k-points, light settings) to 1.9 min (44 atoms, 256 k-points) on 16 vCPUs, summing to 4.5 min.", "r²SCAN relaxation, 5 runs (spin-polarised): from 14 s (22 atoms, 5×5×5 k-mesh, 5 steps) to 4.1 min (44 atoms, 256 k-points, 6 steps) on 16 vCPUs, summing to 11 min.", "r²SCAN single point with band energies, 2 runs (22 atoms, 8×8×8 k-mesh, spin-polarised): 8 s (bands at 19 k-points) and 23 s (bands at 47 k-points) on 16 vCPUs.", "r²SCAN single point with density of states (22 atoms, 4×4×4 k-mesh, 8×8×8 k-mesh for the density of states, spin-polarised): 20 s on 16 vCPUs (Intel Xeon).", "r²SCAN+SOC single point with density of states (22 atoms, 4×4×4 k-mesh, 8×8×8 k-mesh for the density of states): 22 s on 16 vCPUs (AMD EPYC).", "Together these used 4.8 vCPU-hours."]}}